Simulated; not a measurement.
{"formula": "KBiMn2Cl8", "space_group": "P-1", "property": "magnetic ground state among collinear orders", "method": {"name": "r²SCAN+U+rVV10 (U = 1.7 eV on Mn)", "program": "dft", "known_error": "On oxides and halides with a U in our tests, it told rightly whether a magnet has a net moment or is an antiferromagnet in 158 of 184, missed measured ordered moments by 0.3 μB on average, and gave an order to 10 of 11 that really have none. Its competing phases and elements may have used any of our builds. Put on one zero, their energies agreed within 0.13 meV per atom in nine of ten, but about one magnetic run in fifty ended in another state."}, "notes": ["The moments are spins alone, and a site's is that within a sphere whose radius is about 0.4 of its atom's shortest bond.", "A label such as Cl4 counts that element's sites, in the structure's order.", "The values with spin–orbit coupling rest on a further run, with no atom moved and the spins started along c. All the others leave it out.", "In our tests on five chlorides and bromides, the gap in r²SCAN with a U was up to 1.5 eV too narrow.", "With spin–orbit coupling a gap in r²SCAN+U+rVV10 is usually too narrow, so it needn't be nearer the real one than the gap without."], "caution": "Some of these results are doubtful; see the notes after them.", "structure": {"cell": {"a": 6.192, "b": 6.324, "c": 8.452, "alpha": 83.56, "beta": 81.89, "gamma": 85.38}, "sites": [["K", "1a", 0, 0, 0], ["Bi", "1b", 0, 0, 0.5], ["Mn", "2i", 0.459, 0.4776, 0.2243], ["Cl", "2i", 0.2399, 0.7954, 0.7213], ["Cl", "2i", 0.2535, 0.3373, 0.4848], ["Cl", "2i", 0.2921, 0.8435, 0.2599], ["Cl", "2i", 0.2791, 0.3684, 0.0111]], "relaxed_in": "r²SCAN+U+rVV10 (U = 1.7 eV on Mn)", "starting_structure": "a calculated one from the Alexandria database"}, "values": {"magnetic_order": "antiferromagnetic", "kind_of_order_is_decided_in_this_method": true, "net_moment_μB_per_formula_unit": 0.0, "site_moments_μB": {"Mn": [4.43, -4.43], "Cl4": [0.05, -0.05]}, "with_spin_orbit": {"sizes_of_spin_moments_μB": {"Mn": 4.42}}, "without_it_on_the_same_k_points": {"sizes_of_spin_moments_μB": {"Mn": 4.43}}, "list_of_orders": [{"order": "the ground state's order (spins opposed in none of the Mn–Mn pairs at 3.74 Å, none at 4.80 Å, none at 6.19 Å and all at 6.32 Å)", "energy_meV_per_magnetic_atom": -2.0}, {"order": "spins opposed in none of the Mn–Mn pairs at 3.74 Å, all at 4.80 Å, all at 6.19 Å and all at 6.32 Å", "energy_meV_per_magnetic_atom": -2.0}, {"order": "spins opposed in none of the Mn–Mn pairs at 3.74 Å, none at 4.80 Å, all at 6.19 Å and none at 6.32 Å", "energy_meV_per_magnetic_atom": -1.9}, {"order": "spins opposed in none of the Mn–Mn pairs at 3.74 Å, all at 4.80 Å, none at 6.19 Å and none at 6.32 Å", "energy_meV_per_magnetic_atom": -1.8}, {"order": "spins opposed in all of the Mn–Mn pairs at 3.74 Å, none at 4.80 Å, none at 6.19 Å and all at 6.32 Å", "energy_meV_per_magnetic_atom": -0.7}, {"order": "parallel spins", "energy_meV_per_magnetic_atom": 0}]}, "ground_state": {"method": "r²SCAN+U+rVV10", "program": "dft", "energy_above_hull_meV_per_atom": 74}, "notes_on_the_results": {"notes": ["By their coarse meshes of k-points, the list's energies can be several meV off.", "Spins are parallel out to 6.19 Å, and opposed in all of the Mn–Mn pairs at 6.32 Å and in none at 6.83 Å. The spins form alternating (010) layers, 6.3 Å apart.", "This is the lowest state found from 21 collinear starts. The list's distances and energies, per Mn, are from rougher runs with fewer k-points, on the structure relaxed from parallel spins. With the full k-points, and relaxed only where that promised a gain, this state lies 2.1 meV per Mn below parallel spins. Relaxing this order promised next to no gain, so its structure is the one to which the parallel start relaxed. The list leaves out further states, from −1.0 up."]}}